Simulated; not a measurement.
{"formula": "Ta2Rh5Ga", "space_group": "Pbam", "property": "optical response and colour of a metal", "method": {"name": "r²SCAN", "program": "dft", "known_error": "In our tests on 21 metals, its reflectance near 633 nm missed the measured one by 4 percentage points in the median, but by 19 to 28 in copper, TiN and AuAl₂, and in an earlier test by 38 in VN."}, "notes": ["The spectrum is that of independent particles, without local fields or spin–orbit coupling. The free electrons' damping isn't calculated, but taken as 0.1 eV. The transitions between bands are smeared by 0.1 eV, and their lifetimes, which would smooth peaks and dips, are left out.", "A reflectance is a flat surface's at normal incidence, and the colour is that of its mirror reflection in daylight. They and ε are means over polarisations. The film is free-standing and has that mean ε, and the sunlight is AM1.5G. The sphere is far smaller than the wavelength, and a value for a range is a mean over photon energy. The dip is the lowest clear local minimum from 390 to 750 nm, and its place is only rough.", "The lowest plasmon is taken as the first energy at which ε₁ rises through zero with an ε₂ under 2, or under 5 if that zero is sharp. The strongest peak of energy loss can lie far higher. Over 8 eV ε₁ often grazes zero, so the plasmon can be many eV wide, and another zero could have counted. Its energy hasn't been tested against measurement."], "structure": {"cell": {"a": 5.444, "b": 10.688, "c": 4}, "sites": [["Ta", "4g", 0.1855, 0.14, 0], ["Rh", "2b", 0, 0, 0.5], ["Rh", "4g", 0.1979, 0.3899, 0], ["Rh", "4h", 0.0648, 0.7445, 0.5], ["Ga", "2d", 0, 0.5, 0.5]], "relaxed_in": "r²SCAN", "starting_structure": "a guess, made by putting other elements into another crystal's structure, and relaxing or resizing it with learned potentials"}, "values": {"unscreened_plasma_energy_of_free_electrons_eV": 1.71, "least_unscreened_plasma_energy_over_polarisations_eV": 1.47, "polarisation_of_plasmon_and_onset": "along c", "lowest_plasmon_eV": 14.39, "interband_onset_eV": null, "reflectance_percent": {"450 nm": 55, "550 nm": 55, "633 nm": 54, "650 nm": 54}, "permittivity_at_633_nm": {"ε1": 20, "ε2": 27}, "dip_in_reflectance": {"wavelength_nm": 670, "reflectance_percent": 53}, "interband_ε2": {"0.5 eV": 38, "0.75 eV": 38, "1 eV": 36, "1.25 eV": 29, "1.5 eV": 29, "2 eV": 28, "3 eV": 33, "5 eV": 11}, "colour_CIELAB": {"L*": 79, "a*": -1, "b*": -1, "C*": 1}, "sunlight_absorbed_by_an_opaque_piece_percent": 44, "daylight_through_a_10_nm_film_percent": 13, "width_of_hyperbolic_range_eV": 0.0, "absorption_of_a_small_sphere_in_water_um2_per_um3": {"400 to 700 nm": 6.4, "700 to 1350 nm": 2.9}, "mean_interband_ε2_from_800_to_2500_nm": 33}, "ground_state": {"method": "r²SCAN", "program": "dft", "energy_above_hull_meV_per_atom": 0, "magnetic_order": "none"}, "notes_on_the_results": {"notes": ["The free electrons' plasma energy is 1.71 eV (1.5 along a, 1.6 along b and 2.0 along c). The plasmon is given for light polarised along c, where the crystal conducts best. That polarisation's ε₁ first rises through zero at 0.19 eV, but with an ε₂ of 73 that is too damped to count as a plasmon. The lowest zero that is sharp, or has little loss, is the plasmon at 14.39 eV.", "Up to 8 eV, the mean ε₂ of the transitions between bands has local peaks of 38 at 0.7 eV and 35 at 3.2 eV. For light polarised along c, the ε₂ of the transitions between bands is already over 1 at 0.3 eV, the lowest energy that is looked at, so no onset is given. A clear window, in which it stays under 1 just above the plasmon, is looked for only where the plasmon lies under 5 eV.", "At 633 nm, depending on the polarisation, it reflects 54% along a, 56% along b and 52% along c, a contrast of 3 points by the unrounded values.", "The absorption of a small sphere of it in water has no strong, clear peak between 0.5 and 5 eV, but rises to 46 μm² per μm³ by 5 eV. The sphere's plasmon needs ε₁ near −3.5 and a small ε₂.", "From 3.21 eV to 3.43 eV, ε₁ is negative for one polarisation and positive for another. But to count as hyperbolic it has to be larger in size than ε₂ in both, and no such range is 0.05 eV wide. Within that stretch it comes nearest at 3.28 eV, where ε is 2.7 + 29i along a, 3.3 + 38i along b and −3.9 + 38i along c."]}, "run_times": {"this_property": ["r²SCAN single point with independent-particle optics (16 atoms, 240 k-points, 120-point k-mesh for the optics, 268 bands, k·p interpolation between the k-points): 3.6 min on 4 vCPUs (Intel Xeon)."]}}